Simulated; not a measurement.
{"guest": "N", "face": "ScSi(010)", "about": "N on the face and between the atoms under it. That bears on whether it gathers at the face of a growing film of ScSi, or is buried in it. The face was cut from the crystal with a = 3.98, b = 9.87, c = 3.66 Å, with Sc outermost.", "coverage": "6 N atoms in the cell, or 10.3 on each nm². One goes under the face while the others stay on their sites.", "method": "Plane-wave PAW DFT in VASP 6.6.1, with its usual datasets at 450 eV. rev-vdW-DF2 made the structures, from the proposals of the learned potential PET-MAD. RPBE, BEEF-vdW and r²SCAN+rVV10 are single points on those, with all lengths scaled to each one's own lattice. The face is an ideal one, in a small cell with no other defect, and energies are electronic unless they say otherwise. The slab is Sc24Si24, 12.5 Å thick with its lowest 16 atoms held, in a cell of 0.58 nm² by 26.1 Å. Its k-mesh is 3×3 for structures and 4×4 shifted for energies, which are extrapolated from a Gaussian smearing of 0.2 eV, and have a dipole correction. The slab's runs have no spin, and each state was tested for a magnet from one start in rev-vdW-DF2. Against rev-vdW-DF2's, lengths are +1.2% in RPBE, +0.1% in BEEF-vdW, +0.2% in r²SCAN+rVV10. A depth is measured from the surface that a ball of radius 4 Å traces as it rolls over the film's nuclei. An atom is on the face where that is negative, shallow down to 2.15 Å, and deep from there to 4.3 Å.", "search": "PET-MAD relaxed 64 layers on the lone atom's sites, and DFT 2 of them. The layer is the lowest whose atoms all stay apart and on the face. The atom that goes under is PET-MAD's most weakly bound, among those whose removal moves no other by over 0.9 Å, if there are any. PET-MAD relaxed 480 starts of that atom, on the face and under it, and found 59 minima that leave the other atoms on their sites. DFT relaxed the lowest few of each zone. A zone's state is the lowest that ended there. Any structure in which whole planes of the film had slid was set aside, even if lower, since these values are for the unfaulted film. PET-MAD then tried 96 bands between near minima, and 48 pushes of the atom. A top is the highest saddle that DFT converged on the lowest route that was found between two states, and was followed down on both sides. A route may begin at any site on the face whose depth is less than −0.8 Å, since moves along the face are taken to be easier. A lower state or route may exist, and a hop this near the face needn't have the bulk's barrier. Last, as a test, each buried state with a film atom over 0.6 Å off its clean site was shaken at random, by about 0.08 Å an atom, and relaxed again. One such shake can miss an unstable state.", "known_errors": ["Our check against measurements, mostly quoted ones, had only lone atoms in pure metals, with no halogen and only two on a lattice site. It added the interstitials' zero-point energies. For the deepest H's energy against the enthalpy of solution in the bulk, in 14 cases (H), rev-vdW-DF2 was off by a mean 0.11 eV (24% of their mean size), and by 21% in the changes between them, which met our mark. The first figure is 42% in RPBE, 52% in BEEF-vdW and 23% in r²SCAN+rVV10. For the face's state against the deepest, beside the enthalpy of segregation, in 15 cases (C, S, Si and H), rev-vdW-DF2 was off by a mean 0.29 eV (23% of their mean size), and by 56% in the changes between them, which missed our mark. The first figure is 25% in RPBE, 25% in BEEF-vdW and 30% in r²SCAN+rVV10. Those on a lattice site were off by 0.70 eV (50%) and 0.75 eV (79%), against measurements that we had marked beforehand as weak.", "For the barriers against measured ones, most of which are of diffusion in the bulk and were set beside the inner hop's, in 15 cases (C, H, N and O), rev-vdW-DF2 was off by a mean 0.24 eV (18% of their mean size), and by 34% in the changes between them, which missed our mark. The first figure is 17% in RPBE, 19% in BEEF-vdW and 19% in r²SCAN+rVV10.", "In random samples, the differences between a case's states and tops moved by a mean 0.01 eV (1% of their mean size) and at most 0.10 eV, in 174 cases, with two more k-points each way in rev-vdW-DF2. Lone atoms' formation energies then moved by a mean 0.01 eV (1% of their mean size) and at most 0.14 eV, in 171 cases. The Bader charges' grid wasn't tested.", "Our DFT code, a second code with its own datasets, differed on the energies between states and tops by a mean 0.02 eV (1% of their mean size) and at most 0.14 eV, in 122 cases, and in r²SCAN+rVV10 by a mean 0.02 eV (1% of their mean size) and at most 0.15 eV, in 122 cases. It didn't repeat the formation energies.", "On lattice sites, a larger slab moved those differences in rev-vdW-DF2 by a mean 0.11 eV (13% of their mean size) and at most 0.53 eV, in 18 cases, and the formation energies by a mean 0.09 eV (5% of their mean size) and at most 0.59 eV, in 20 cases.", "Between the atoms, a larger slab moved those differences in rev-vdW-DF2 by a mean 0.08 eV (4% of their mean size) and at most 0.37 eV, in 9 cases, and the formation energies by a mean 0.05 eV (4% of their mean size) and at most 0.20 eV, in 9 cases.", "With three times the starts, on the same potential, 1 of 119 states and 1 of 15 tops were new or over 0.05 eV lower."], "states": {"on the face": {"mean_formation_energy_eV": {"from": "NH3 less 3/2 H2, in the gas", "rev-vdW-DF2": -0.46, "RPBE": -0.01, "BEEF-vdW": -0.32, "r²SCAN+rVV10": -0.43, "range": "0.45 eV, 148% of their mean size", "signs": "too near zero to tell"}, "in_rev-vdW-DF2": {"depth_Å": -0.92, "height_over_the_clean_face's_outermost_atoms_Å": 0.73, "nearest_neighbours_Å": {"Si": [1.78, 1.83], "Sc": [2.26]}, "nearest_other_guest_Å": 2.8, "bader_charge_e": -2.08, "largest_move_of_a_film_atom_Å": 0.99, "strain_energy_of_the_film_without_its_guests_on_the_structures_mesh_eV": 4.99, "wavenumbers_cm-1": "337 488 643", "it_and_its_neighbours_Å": "N 0.00 0.00 0.73; Si -0.06 -1.47 -0.28; Si 0.34 1.48 -0.30; Sc -2.25 -0.07 0.84; N -1.58 -2.28 0.03; N -3.47 1.81 0.90; N -3.86 -1.35 1.11; N 0.45 3.02 0.79; N 1.44 -2.28 -0.03"}}, "shallow": {"in_rev-vdW-DF2": {"depth_Å": 1.02, "height_over_the_clean_face's_outermost_atoms_Å": -0.99, "nearest_neighbours_Å": {"Si": [1.76, 1.84], "Sc": [2.14, 2.31]}, "nearest_other_guest_Å": 2.66, "bader_charge_e": -2.06, "largest_move_of_a_film_atom_Å": 0.94, "strain_energy_of_the_film_without_its_guests_on_the_structures_mesh_eV": 4.39, "wavenumbers_cm-1": "335 465 723", "it_and_its_neighbours_Å": "N 0.00 0.00 -0.99; Si 1.09 0.18 0.39; Si 0.67 -1.33 -2.07; Sc -1.16 0.60 -2.68; Sc -1.36 -1.25 0.40; N 2.78 0.49 -0.01; N -2.92 -2.75 0.85; N 0.62 1.59 1.21; N 0.98 -1.45 1.02; N -2.37 0.51 0.80"}}, "deep": {"in_rev-vdW-DF2": {"depth_Å": 2.91, "height_over_the_clean_face's_outermost_atoms_Å": -2.87, "nearest_neighbours_Å": {"Si": [1.77], "Sc": [2.02, 2.35]}, "nearest_other_guest_Å": 4.3, "bader_charge_e": -2.03, "largest_move_of_a_film_atom_Å": 1.95, "strain_energy_of_the_film_without_its_guests_on_the_structures_mesh_eV": 5.4, "wavenumbers_cm-1": "253 307 759"}}}, "barriers": {"rates": "By transition-state theory for one atom, at kT/h over the highest in free energy of the top and the two states, with no tunnelling or count of equivalent paths. Only that atom vibrates, harmonically and as in rev-vdW-DF2, with modes under 50 cm⁻¹ raised to that. At a top it has the two modes across its own motion.", "°C": [200, 300, 400], "from the face to the shallow state": {"route": "PET-MAD's route has 10 saddles, of which DFT tried the highest 4. DFT tried the tops of 3 routes.", "inward": {"rev-vdW-DF2_zero_point_change_to_the_top_eV": -0.02, "rev-vdW-DF2_prefactor_at_300_°C_per_s": "7.2e+12"}, "outward": {"barrier_eV": {"rev-vdW-DF2": 1.37, "RPBE": 1.29, "BEEF-vdW": 1.28, "r²SCAN+rVV10": 1.54, "range": "0.26 eV, 19% of their mean size"}, "rev-vdW-DF2_zero_point_change_to_the_top_eV": -0.03, "rev-vdW-DF2_prefactor_at_300_°C_per_s": "7.3e+12", "log10_rate_constant_per_s": {"rev-vdW-DF2": [-1.4, 1.1, 2.9], "RPBE": [-0.6, 1.8, 3.4], "BEEF-vdW": [-0.6, 1.8, 3.5], "r²SCAN+rVV10": [-3.3, -0.4, 1.6], "range": [2.7, 2.2, 1.9]}}, "top_in_rev-vdW-DF2": {"depth_Å": 2.12, "height_over_the_clean_face's_outermost_atoms_Å": -1.78, "nearest_neighbours_Å": {"Si": [1.81, 1.82], "Sc": [2.15, 2.15]}, "nearest_other_guest_Å": 3.16, "bader_charge_e": -2.07, "largest_move_of_a_film_atom_Å": 1.74, "strain_energy_of_the_film_without_its_guests_on_the_structures_mesh_eV": 4.47, "wavenumbers_cm-1": "442 633", "it_and_its_neighbours_Å": "N 0.00 0.00 -1.78; Si -0.01 -1.80 -2.01; Si 0.00 1.80 -2.07; Sc -2.05 0.02 -2.43; Sc 1.97 0.06 -2.65; N 2.35 0.04 0.66; N 0.27 4.31 0.88; N 0.01 1.38 1.34; N 0.17 -1.69 1.24; N -2.62 0.00 -0.01"}, "minima_on_its_two_sides_in_rev-vdW-DF2": {"outer": {"is": "deep", "depth_Å": 3.49, "eV_against_the_top_on_the_structures_mesh": -0.8}, "inner": {"is": "shallow", "depth_Å": 1.46, "eV_against_the_top_on_the_structures_mesh": -1.28}}}, "from the shallow state to the deep state": {"route": "PET-MAD's route has 4 saddles, of which DFT tried the highest 2. DFT tried the tops of 3 routes.", "inward": {"barrier_eV": {"rev-vdW-DF2": 1.37, "RPBE": 1.29, "BEEF-vdW": 1.28, "r²SCAN+rVV10": 1.54, "range": "0.26 eV, 19% of their mean size"}, "rev-vdW-DF2_zero_point_change_to_the_top_eV": -0.03, "rev-vdW-DF2_prefactor_at_300_°C_per_s": "7.3e+12", "log10_rate_constant_per_s": {"rev-vdW-DF2": [-1.4, 1.1, 2.9], "RPBE": [-0.6, 1.8, 3.4], "BEEF-vdW": [-0.6, 1.8, 3.5], "r²SCAN+rVV10": [-3.3, -0.4, 1.6], "range": [2.7, 2.2, 1.9]}}, "outward": {"barrier_eV": {"rev-vdW-DF2": 1.23, "RPBE": 1.17, "BEEF-vdW": 1.21, "r²SCAN+rVV10": 1.31, "range": "0.14 eV, 11% of their mean size"}, "rev-vdW-DF2_zero_point_change_to_the_top_eV": -0.02, "rev-vdW-DF2_prefactor_at_300_°C_per_s": "4.8e+12", "log10_rate_constant_per_s": {"rev-vdW-DF2": [-0.3, 2.0, 3.6], "RPBE": [0.4, 2.5, 4.0], "BEEF-vdW": [-0.1, 2.1, 3.7], "r²SCAN+rVV10": [-1.1, 1.3, 3.0], "range": [1.5, 1.2, 1.0]}}, "top_in_rev-vdW-DF2": {"depth_Å": 2.12, "height_over_the_clean_face's_outermost_atoms_Å": -1.79, "nearest_neighbours_Å": {"Si": [1.81, 1.82], "Sc": [2.15, 2.15]}, "nearest_other_guest_Å": 3.16, "bader_charge_e": -2.07, "largest_move_of_a_film_atom_Å": 1.74, "strain_energy_of_the_film_without_its_guests_on_the_structures_mesh_eV": 4.47, "wavenumbers_cm-1": "442 633", "it_and_its_neighbours_Å": "N 0.00 0.00 -1.79; Si -0.01 -1.80 -2.01; Si 0.00 1.80 -2.07; Sc -2.05 0.02 -2.43; Sc 1.97 0.06 -2.65; N 2.35 0.04 0.66; N 0.27 4.31 0.88; N 0.01 1.38 1.34; N 0.17 -1.69 1.24; N -2.62 0.00 -0.01"}, "minima_on_its_two_sides_in_rev-vdW-DF2": {"outer": {"is": "shallow", "depth_Å": 1.46, "eV_against_the_top_on_the_structures_mesh": -1.28}, "inner": {"is": "deep", "depth_Å": 3.49, "eV_against_the_top_on_the_structures_mesh": -0.8}}}}, "notes_on_the_results": {"doubts": ["The deep state has one of the film's atoms 1.3 Å off its site, so its energy includes that rearrangement."]}, "run_times": ["rev-vdW-DF2 single points on a crystal at several volumes in VASP (4 atoms): 665 s on 16 vCPUs (AMD EPYC).", "RPBE single points on a crystal at several volumes in VASP (4 atoms): 237 s on 16 vCPUs (AMD EPYC).", "BEEF-vdW single points on a crystal at several volumes in VASP (4 atoms): 801 s on 16 vCPUs (Intel Xeon).", "r²SCAN+rVV10 single points on a crystal at several volumes in VASP (4 atoms): 716 s on 16 vCPUs (Intel Xeon).", "a search with the learned potential PET-MAD, 9 runs (48 to 54 atoms): 7 to 4,841 s each on 16 vCPUs (AMD EPYC, Intel Xeon).", "rev-vdW-DF2 relaxation of a slab in VASP, with the learned potential PET-MAD choosing the steps, 19 runs (48 to 54 atoms): 335 to 1,296 s each on 16 vCPUs (AMD EPYC, Intel Xeon).", "rev-vdW-DF2 single point on a slab in VASP, with Bader's charges by critic2, 10 runs (48 to 54 atoms): 338 to 791 s each on 16 vCPUs (AMD EPYC, Intel Xeon).", "RPBE, BEEF-vdW and r²SCAN+rVV10 single points on a slab in VASP, 6 runs (48 to 54 atoms): 854 to 2,802 s each on 16 vCPUs (AMD EPYC, Intel Xeon).", "rev-vdW-DF2 test for spin in VASP (48 atoms): 1,075 s on 16 vCPUs (Intel Xeon).", "rev-vdW-DF2 test for spin, force constants of a guest, and single point without it in VASP, 6 runs (54 atoms): 1,405 to 2,080 s each on 16 vCPUs (AMD EPYC, Intel Xeon).", "rev-vdW-DF2 search for a saddle in VASP, with the learned potential PET-MAD choosing the steps, 11 runs (54 atoms): 797 to 2,101 s each on 16 vCPUs (AMD EPYC).", "rev-vdW-DF2 relaxations from a saddle's two sides in VASP, with the learned potential PET-MAD choosing the steps, 2 runs (54 atoms): 2,993 to 4,161 s each on 16 vCPUs (AMD EPYC).", "rev-vdW-DF2 relaxation of a molecule, and its single points in four functionals, in VASP, 2 runs (2 to 4 atoms): 132 to 197 s each on 16 vCPUs (AMD EPYC, Intel Xeon)."]}